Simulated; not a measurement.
{"formula": "Ni2B", "space_group": "C2/m", "property": "Bader charges", "method": {"name": "r²SCAN, with Bader's analysis of the density", "program": "our DFT code", "known_error": "In our tests on over 100 crystals, our DFT code's and VASP's mean charges of an element differed by 0.01 e in the median, and by about 0.3 e at most, in perchlorates, where our DFT code's match a calculation with all the electrons."}, "notes": ["Sites are numbered by element in the order of the structure's list, and are given only where an element's atoms differ by 0.05 e or more.", "A Bader charge is not an oxidation state: in a salt it's usually smaller, and in an alloy it also counts how the atoms share the space.", "Our own script averages the atoms' charges, and gives any maximum of the density on a bond between two like atoms of a non-metal or metalloid to those atoms.", "Electrons between the atoms, as in an electride, count as an atom's unless the density has a maximum there."], "values": {"mean_charges_e": {"Ni": 0.09, "B": -0.18}, "charges_of_unlike_sites_e": {"Ni1": 0.03, "Ni2": 0.15}, "mean_basin_volumes_Å3": {"Ni": 10.2, "B": 6.3}}, "structure": {"cell": {"a": 9.437, "b": 2.892, "c": 3.975, "beta": 100.95}, "sites": [["Ni", "4i", 0.0782, 0, 0.2881], ["Ni", "4i", 0.3488, 0, 0.1729], ["B", "4i", 0.2707, 0, 0.6426]], "relaxed_in": "r²SCAN", "starting_structure": "a calculated one from the Alexandria database"}, "ground_state": {"method": "r²SCAN", "program": "our DFT code", "energy_above_hull_meV_per_atom": 62, "magnetic_order": "none"}, "notes_on_the_results": {"notes": ["The remaining notes are on the crystal's structure and ground state.", "The crystal lies 62 meV per atom above another structure of this formula, a measured one (COD 1511265) in space group I4/mcm."]}, "run_times": {"this_property": ["Our DFT code, r²SCAN single point with Bader charges (6 atoms, 1,920 k-points): 42 s on 4 vCPUs (AMD EPYC)."]}}